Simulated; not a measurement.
{"formula": "TlLaTiO4", "space_group": "P4/nmm", "property": "orbital make-up of the electronic states", "method": {"name": "r²SCAN+rVV10, with Löwdin's projections of the states", "program": "our DFT code", "known_error": "In our tests on 61 crystals, our DFT code and VASP agreed within 0.05 eV on a centre and 1 point on a share nine times in ten, but another choice of orbitals often changes a share by 10 to 60% of itself, and typically moves a centre by 0.1 eV, or by 0.3 for an early metal's d and 0.7 for a metal's p."}, "notes": ["Our DFT code projects the states on free atoms' orbitals, made orthogonal by Löwdin's method, and our own script averages over energy, so counts and shares are approximate.", "A shell's centre is the mean energy of the middle 80% of its filled states, over all its element's atoms, and its marks are the means around their 10% and 90% points. Its count includes its share of the bonds, so a formally empty shell has one too.", "What a shell has below the lowest energy that is counted, as in the 2s bands of N, O and F, is left out, so its count can be short.", "Energies are from the valence-band top, and states are counted down to −12 eV, or −17 for Tl 6s. A shell may have gaps between its marks, so its centre is a mean and needn't be a level. Weight in a distant band can pull a mark far out, and the centre too.", "The shares of the highest filled and the lowest empty state are means over any states that are degenerate with them. Those within 0.3 eV can differ, since a flatter band nearby can outweigh that state.", "The rest of the states lies in shells that aren't named, such as most elements' outer s, or in no orbital, as between the atoms. Most metals' empty p shells aren't projected on, so their neighbours' counts and shares take in part of that weight.", "The d shell of La is wide enough to take in part of the neighbours' states, so its weight in the filled states can be too high.", "The f shell of La is empty in the free atom, so its count is mixed in from other states, and its weight in the filled states depends much on the projection.", "These states are calculated without spin–orbit coupling, which would split Tl 6p.", "The remaining notes are on the crystal's structure and ground state.", "The gap in r²SCAN+rVV10 is typically 20 to 30% too narrow, by our tests."], "structure": {"origin_choice": 2, "cell": {"a": 3.767, "c": 14.66}, "sites": [["Tl", "2c", 0.25, 0.25, 0.0891], ["La", "2c", 0.25, 0.25, 0.4021], ["Ti", "2c", 0.25, 0.25, 0.7438], ["O", "2c", 0.25, 0.25, 0.564], ["O", "2c", 0.25, 0.25, 0.8638], ["O", "4f", 0.75, 0.25, 0.2876]], "relaxed_in": "r²SCAN+rVV10", "starting_structure": "a calculated one, made by putting other elements into a structure from the Materials Project or the Crystallography Open Database and relaxing it with the learned potential PET-OMat"}, "values": {"filled_shells": {"Tl 6s": {"electrons_per_atom": 1.7, "centre_eV": -3.45, "lower_mark_eV": -5.7, "upper_mark_eV": -0.5}, "Tl 6p": {"electrons_per_atom": 0.7, "centre_eV": -3.4, "lower_mark_eV": -5.6, "upper_mark_eV": -1.1}, "La 5d": {"electrons_per_atom": 1.2, "centre_eV": -2.31, "lower_mark_eV": -4.0, "upper_mark_eV": -1.0}, "La 4f": {"electrons_per_atom": 0.2, "centre_eV": -1.45, "lower_mark_eV": -3.4, "upper_mark_eV": -0.5}, "Ti 3d": {"electrons_per_atom": 2.0, "centre_eV": -3.29, "lower_mark_eV": -4.6, "upper_mark_eV": -1.5}, "O 2p": {"electrons_per_atom": 4.8, "centre_eV": -2.16, "lower_mark_eV": -4.1, "upper_mark_eV": -0.6}}, "shares_within_0.3_eV_of_the_valence_band_top_percent": {"O 2p": 75, "Tl 6s": 15, "Ti 3d": 3, "Tl 6p": 2, "La 5d": 1, "La 4f": 1, "the rest": 3}, "shares_within_0.3_eV_of_the_conduction_band_bottom_percent": {"Ti 3d": 94, "O 2p": 3, "La 5d": 2, "La 4f": 1}, "shares_of_the_highest_filled_state_percent": {"O 2p": 64, "Tl 6s": 26, "Ti 3d": 4, "Tl 6p": 3, "La 5d": 1, "the rest": 2}, "shares_of_the_lowest_empty_state_percent": {"Ti 3d": 97, "La 5d": 2, "La 4f": 1}}, "ground_state": {"method": "r²SCAN+rVV10", "program": "our DFT code", "energy_above_hull_meV_per_atom": 28, "magnetic_order": "none"}, "run_times": {"this_property": ["Our DFT code, r²SCAN+rVV10 single point with density of states (14 atoms, 147 k-points, 900-point k-mesh for the density of states): 20 s on 16 vCPUs (Intel Xeon)."]}}